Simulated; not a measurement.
{"formula": "ScNiRhSi2", "space_group": "I-4m2", "property": "Bader charges", "method": {"name": "r²SCAN, with Bader's analysis of the density", "program": "our DFT code", "known_error": "In our tests on over 100 crystals, our DFT code's and VASP's mean charges of an element differed by 0.01 e in the median, and by about 0.3 e at most, in perchlorates, where our DFT code's match a calculation with all the electrons."}, "notes": ["A Bader charge is not an oxidation state: in a salt it's usually smaller, and in an alloy it also counts how the atoms share the space.", "Our own script averages the atoms' charges, and gives any maximum of the density on a bond between two like atoms of a non-metal or metalloid to those atoms.", "Electrons between the atoms, as in an electride, count as an atom's unless the density has a maximum there."], "structure": {"cell": {"a": 3.839, "c": 9.861}, "sites": [["Sc", "2a", 0, 0, 0], ["Ni", "2c", 0, 0.5, 0.25], ["Rh", "2d", 0, 0.5, 0.75], ["Si", "4e", 0, 0, 0.3829]], "relaxed_in": "r²SCAN", "starting_structure": "a calculated one from the Open Quantum Materials Database"}, "values": {"mean_charges_e": {"Sc": 1.63, "Ni": -0.39, "Rh": -1.37, "Si": 0.06}, "mean_basin_volumes_Å3": {"Sc": 11.1, "Ni": 13.2, "Rh": 19.3, "Si": 14.5}}, "ground_state": {"method": "r²SCAN", "program": "our DFT code", "energy_above_hull_meV_per_atom": 29, "magnetic_order": "none"}, "run_times": {"this_property": ["Our DFT code, r²SCAN single point with Bader charges (5 atoms, 1,200 k-points): 21 s on 4 vCPUs (AMD EPYC)."]}}